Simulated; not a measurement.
{"formula": "BaAg2SnSe4", "space_group": "I222", "property": "phonon spectrum", "method": {"name": "harmonic phonons by finite displacements in r²SCAN+rVV10", "program": "The DFT code for the forces and phonopy 4.13 for the dynamical matrices, with our own scripts for the force constants, their interpolation and the sums", "known_error": "In our tests of r²SCAN on insulators without moments, the highest optical frequency at Γ, without any longitudinal shift, was typically 1.3% from the measured one (91 crystals) and the entropy at 298 K 1.2% (62), with nine in ten within about 6 and 4%, but one soft polar mode was 30% too low. Those tests had phonopy's usual interpolation, and not this one, which hasn't been tested against measurement. It's least sure for the softest sound waves, which it can make too stiff or too soft, and so for the displacements, above all in layers, chains or molecules."}, "notes": ["The force constants are from frozen waves at 5 distinct wavevectors, on a superlattice that is at least 13 Å across.", "The LO–TO splitting is from Born charges and ε∞ found by perturbation theory with r²SCAN.", "The optical frequencies at Γ are without the shift of the longitudinal modes.", "The sums over the modes are given whether or not the crystal survives to each temperature, and leave out anharmonicity and thermal expansion.", "An instability between the calculated wavevectors could be missed, as could a weak one to a uniform strain.", "The Debye temperature is that of a Debye spectrum with the same mean frequency, and can lie far from the usual one, which rests on the sound waves.", "Wavevectors q are in the reciprocal axes of the conventional cell.", "The values leave out spin–orbit coupling.", "The remaining notes are on the crystal's structure and ground state.", "r²SCAN+rVV10 puts Cu's and Ag's filled d levels too high, so such a compound's gap is typically 0.6 to 1.1 eV too narrow, and can close."], "structure": {"cell": {"a": 7.14, "b": 7.463, "c": 8.339}, "sites": [["Ag", "4i", 0, 0, 0.3208], ["Ba", "2b", 0.5, 0, 0], ["Sn", "2d", 0, 0.5, 0], ["Se", "8k", 0.205, 0.3019, 0.1738]], "relaxed_in": "r²SCAN+rVV10", "starting_structure": "a measured one from the Crystallography Open Database"}, "values": {"has_imaginary_modes": false, "highest_frequency_cm-1": 249, "optical_frequencies_at_gamma_cm-1": [35, 41, 42, 49, 60, 66, 71, 85, 96, 103, 103, 107, 127, 135, 144, 190, 192, 194, 236, 237, 238], "highest_longitudinal_frequency_at_gamma_cm-1": 249, "frequencies_at_zone_boundary_cm-1": {"q = (1/2, 1/2, 0)": [29, 36, 37, 37, 39, 55, 61, 63, 71, 73, 87, 90, 93, 103, 113, 120, 138, 144, 188, 191, 202, 237, 240, 240], "q = (0, 1/2, 1/2)": [29, 35, 39, 45, 51, 52, 53, 65, 66, 71, 88, 92, 96, 99, 118, 121, 133, 147, 189, 193, 200, 237, 237, 244], "q = (0, 0, 1)": [31, 32, 32, 47, 58, 59, 63, 67, 67, 88, 88, 93, 95, 99, 105, 115, 123, 158, 193, 194, 199, 237, 243, 243], "q = (1/2, 0, 1/2)": [34, 37, 38, 41, 48, 55, 60, 63, 66, 69, 84, 86, 94, 97, 117, 125, 138, 146, 190, 190, 202, 237, 239, 242]}, "dispersion_cm-1": {"(ζ, 0, 0)": {"ζ = 0": [0, 0, 0, 35, 41, 42, 51, 60, 66, 71, 85, 96, 103, 107, 113, 127, 135, 144, 192, 194, 198, 236, 238, 249], "ζ = 1/4*": [18, 21, 39, 40, 41, 49, 54, 60, 65, 66, 85, 86, 99, 106, 112, 126, 139, 143, 191, 195, 198, 237, 238, 247], "ζ = 1/2*": [30, 34, 38, 42, 52, 55, 58, 63, 65, 69, 83, 85, 94, 105, 111, 122, 140, 146, 189, 191, 203, 238, 239, 242], "ζ = 3/4*": [33, 34, 37, 43, 46, 59, 62, 63, 70, 82, 86, 88, 100, 102, 113, 113, 128, 155, 187, 191, 205, 238, 241, 241], "ζ = 1": [31, 32, 32, 47, 58, 59, 63, 67, 67, 88, 88, 93, 95, 99, 105, 115, 123, 158, 193, 194, 199, 237, 243, 243]}, "(0, ζ, 0)": {"ζ = 0": [0, 0, 0, 35, 41, 42, 49, 66, 68, 75, 85, 96, 103, 103, 118, 127, 135, 144, 190, 194, 198, 236, 237, 247], "ζ = 1/4*": [19, 20, 32, 38, 42, 45, 49, 61, 70, 71, 82, 97, 102, 103, 117, 125, 139, 140, 190, 192, 200, 236, 238, 246], "ζ = 1/2*": [31, 34, 37, 45, 50, 54, 55, 61, 68, 73, 79, 96, 97, 104, 116, 119, 131, 148, 190, 192, 202, 236, 239, 244], "ζ = 3/4*": [32, 34, 37, 43, 55, 59, 62, 63, 71, 81, 86, 90, 97, 101, 111, 115, 124, 155, 190, 193, 202, 236, 242, 243], "ζ = 1": [31, 32, 32, 47, 58, 59, 63, 67, 67, 88, 88, 93, 95, 99, 105, 115, 123, 158, 193, 194, 199, 237, 243, 243]}, "(0, 0, ζ)": {"ζ = 0": [0, 0, 0, 35, 41, 43, 49, 60, 66, 71, 88, 96, 103, 103, 107, 135, 139, 153, 190, 192, 194, 237, 238, 246], "ζ = 1/4*": [16, 17, 25, 38, 42, 46, 47, 65, 66, 70, 82, 95, 102, 106, 108, 128, 142, 152, 190, 193, 195, 237, 238, 245], "ζ = 1/2*": [26, 29, 34, 41, 45, 52, 59, 67, 68, 74, 76, 92, 99, 107, 108, 120, 138, 154, 191, 193, 197, 237, 240, 243], "ζ = 3/4*": [31, 32, 33, 44, 56, 59, 59, 67, 69, 84, 86, 89, 95, 102, 106, 116, 129, 157, 193, 194, 198, 237, 242, 243], "ζ = 1": [31, 32, 32, 47, 58, 59, 63, 67, 67, 88, 88, 93, 95, 99, 105, 115, 123, 158, 193, 194, 199, 237, 243, 243]}}, "density_of_states": {"bin_width_cm-1": 20, "percent_of_modes": [0, 13, 16, 13, 12, 9, 7, 4, 0, 10, 3, 8, 5]}, "mean_frequency_cm-1": 112, "mean_frequency_by_element_cm-1": {"Ag": 74, "Ba": 75, "Sn": 145, "Se": 132}, "debye_temperature_of_the_mean_frequency_K": 215, "widest_gap_cm-1": 31, "branch_groups": [{"branches": 18, "range_cm-1": [0, 158], "kinetic_energy_percent": {"Se": 46, "Ag": 28, "Ba": 17}}, {"branches": 3, "range_cm-1": [187, 205], "kinetic_energy_percent": {"Se": 66, "Ag": 33}}, {"branches": 3, "range_cm-1": [236, 249], "kinetic_energy_percent": {"Se": 56, "Sn": 43}}], "zero_point_energy_meV_per_atom": 20.9, "vibrational_free_energy_meV_per_atom": {"50 K": 19, "100 K": 11, "200 K": -20, "298 K": -61, "600 K": -234, "1000 K": -523}, "vibrational_entropy_J_per_K_mol_atoms": {"50 K": 9.7, "100 K": 21.1, "200 K": 36.2, "298 K": 45.6, "600 K": 62.8, "1000 K": 75.5}, "isochoric_heat_capacity_J_per_K_mol_atoms": {"50 K": 13.0, "100 K": 19.6, "200 K": 23.2, "298 K": 24.1, "600 K": 24.7, "1000 K": 24.9}, "isochoric_specific_heat_at_298_K_J_per_g_K": 0.245, "mean_on_site_force_constant_N_per_m": {"Ag": 55, "Ba": 52, "Sn": 199, "Se": 100}, "rms_displacement_along_one_axis_at_298_K_Å": {"Ag": 0.179, "Ba": 0.124, "Sn": 0.112, "Se": 0.123}, "rms_displacement_along_one_axis_at_0_K_Å": {"Ag": 0.056, "Ba": 0.044, "Sn": 0.04, "Se": 0.047}, "rms_displacement_by_axis_at_298_K_Å": {"Ag": {"a": 0.153, "b": 0.187, "c": 0.195}, "Ba": {"a": 0.136, "b": 0.125, "c": 0.112}, "Sn": {"a": 0.105, "b": 0.115, "c": 0.114}, "Se": {"a": 0.118, "b": 0.121, "c": 0.131}}}, "measured": ["Measured: Debye temperature 160 K (polycrystal, calorimetric, Cp/T against T^2)."], "ground_state": {"method": "r²SCAN+rVV10", "program": "dft", "energy_above_hull_meV_per_atom": 0, "magnetic_order": "none"}, "notes_on_the_results": {"notes": ["For the interpolation, each force constant, apart from the dipoles' part, which is summed by Ewald's method, is shared among its pair's periodic images, with weights that fall as the seventh power of their distance, and the shares are then adjusted to meet Born and Huang's conditions of rotational invariance and zero stress. That leaves the modes at the superlattice's own wavevectors as they were calculated.", "The zone's boundary is listed only where a wave doubles the cell. The softest mode there has 57% of its kinetic energy on Ag and 35% on Se. Ag moves furthest.", "The dispersion's lines are in the reciprocal axes of the conventional cell, and run from Γ up to the wave that doubles the primitive cell. A point with * is interpolated, which is least sure for the lowest branches, and can make a real mode imaginary, or an imaginary one real. At ζ = 0 the longitudinal modes have their shift for that direction."]}, "run_times": {"this_property": ["r²SCAN+rVV10 single point (8 atoms, 256 k-points): 34 s on 4 vCPUs (AMD EPYC).", "r²SCAN+rVV10 single point, 57 runs: from 15 s (8 atoms, 256 k-points) to 51 s (16 atoms, 128 k-points) on 16 vCPUs (AMD EPYC), summing to 33 min.", "r²SCAN DFPT permittivity and Born charges with their ground state (8 atoms, 192 k-points, 8×8×8 k-mesh for the density and further k-points of its own for the field's response): 73 s on 16 vCPUs (AMD EPYC).", "phonopy, phonon spectrum and thermal properties from given force constants (8 atoms): 2 s on 4 vCPUs (AMD EPYC).", "phonopy, phonon spectrum and thermal properties from given force constants (8 atoms): 7 s on 1 vCPU (Intel Xeon).", "phonopy, phonon density of states from given force constants (8 atoms): 2 s on 1 vCPU (Intel Xeon).", "phonopy, phonon dispersion from given force constants (8 atoms): 1 s on 1 vCPU (Intel Xeon).", "Together these used 9.2 vCPU-hours."]}}